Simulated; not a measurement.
{"series": "A molecule breaks one of a surface atom's bonds (the etchant: HF; the proton's relay: HF; the atom's end groups: (OH); the atom's bonds to the solid: 3; the kind of bond: an end group's)", "what_changes": "the surface and its site", "about": "These values are gathered from the members' own records, and the series may have further members that aren't given here. A pair of members is compared in the methods that have both. The methods disagree on it if two put it in opposite orders, each by more than any stated margin, and it's otherwise too close to tell if one is within that margin. Signs are counted likewise. A percentage is null where the mean size is within the margin. Agreement between methods doesn't show that they're right.", "quantities": [{"quantity": "the barrier from the lowest earlier minimum on the surface to the saddle, in eV", "methods_and_checks": ["Plane-wave PAW DFT on slabs in the DFT code, with no zero-point terms. A learned potential proposed the structures, r²SCAN+rVV10 converged them, and any other method is a single point on those. Where 17 saddles from the same search were set against experiments, mostly for small molecules on silicon and metals, r²SCAN+rVV10's energy from the gas was off by 0.38 eV on average (70% of their mean size), and too low in 16. Against seven measured activation energies of eliminations from silanes, halodisilanes and germanes in the gas, r²SCAN+rVV10 with zero-point terms was off by 0.18 eV on average (8%), and missed our mark on the changes between like reactions (0.28 eV off, or about 100% of their mean size). On those molecules ωB97M-V (7%) and CCSD(T) (5%) met our marks. The highest step of one atom's removal didn't predict the measured activation energies of eight whole etches of Si and SiO₂, and missed our mark. Three of those, all by halogens or their atoms, had a stage for which no path to a stable product was found, and the other five were off by 0.8 eV on average (about 80%). RPBE has no dispersion term, so can put a state that dispersion binds, as it does a large adsorbed molecule, far too high. The methods' agreement is therefore also counted without it. A value “on a cluster” is a hybrid's on the slab, corrected to the named method on a cluster that is cut from it, and so isn't independent of that hybrid's."], "members": [{"member": "4H-SiC(0001), with one OH on each top Si atom; site 1; (*C)₃Si(OH); bond to OH", "note": "Its own record lists a doubt.", "r²SCAN+rVV10": 1.9, "CCSD(T) on a cluster": 2.15, "HSE06-D3(BJ)": 2.0, "rev-vdW-DF2": 1.85, "RPBE": 2.31, "ωB97M-V": 2.03}, {"member": "Si(100)-(2×1), with one OH and one H on each dimer, and every OH on the same side of the row; site 1; (*Si)₂(*SiH)Si(OH); bond to OH", "note": "Only a later part of the step has a saddle."}, {"member": "Si₀.₅Ge₀.₅(100), with OH on each dimer's Si and H on its Ge, on alternate sides of the row; site 2; (*Ge)(*GeH)(*Si)Si(OH); bond to OH", "note": "Its own record lists a doubt.", "r²SCAN+rVV10": 0.97, "CCSD(T) on a cluster": 1.18, "HSE06-D3(BJ)": 1.09, "rev-vdW-DF2": 0.95, "RPBE": 1.08, "ωB97M-V": 1.03}, {"member": "amorphous SiO₂ with 4.1 OH per nm²; site 1; (*O)₃Si(OH); bond to OH", "note": "Its own record lists a doubt.", "r²SCAN+rVV10": 1.16, "CCSD(T) on a cluster": 1.38, "HSE06-D3(BJ)": 1.4, "rev-vdW-DF2": 1.23, "RPBE": 1.5, "ωB97M-V": 1.23}, {"member": "amorphous SiO₂ with 4.1 OH per nm²; site 3; (*O)₃Si(OH); bond to OH", "note": "Its own record lists a doubt. It counts from an adsorbed form off the path, in which one gas lies 5.2 Å from the nearest of the surface's reacting atoms, and 0.29 eV of it in r²SCAN+rVV10 is only the rise from there to the path's start.", "r²SCAN+rVV10": 0.83, "CCSD(T) on a cluster": 1.13, "HSE06-D3(BJ)": 0.88, "rev-vdW-DF2": 0.77, "RPBE": 0.84, "ωB97M-V": 0.98}, {"member": "α-cristobalite SiO₂(101) with 4.9 single silanols per nm²; site 1; (*O)₃Si(OH); bond to OH", "r²SCAN+rVV10": 0.92, "CCSD(T) on a cluster": 1.17, "HSE06-D3(BJ)": 1.08, "rev-vdW-DF2": 0.92, "RPBE": 1.19, "ωB97M-V": 1.03}], "agreement": {"margin": 0.03, "all methods but CCSD(T) on a cluster and RPBE": {"on_each_member's_sign": {"agree": 5, "disagree": 0}, "on_each_pair's_order": {"agree": 9, "disagree": 0, "too_close_to_tell": 1}}, "all methods": {"on_each_member's_sign": {"agree": 5, "disagree": 0}, "on_each_pair's_order": {"agree": 9, "disagree": 1}}, "HSE06-D3(BJ) against r²SCAN+rVV10": {"on_each_member's_sign": {"agree": 5, "disagree": 0}, "on_each_pair's_order": {"agree": 9, "disagree": 0, "too_close_to_tell": 1}, "mean_difference": 0.134, "mean_absolute_difference_as_percent_of_the_mean_size": 11.6, "mean_absolute_difference_in_changes_between_members_as_percent_of_their_mean_size": 18.5}, "rev-vdW-DF2 against r²SCAN+rVV10": {"on_each_member's_sign": {"agree": 5, "disagree": 0}, "on_each_pair's_order": {"agree": 9, "disagree": 0, "too_close_to_tell": 1}, "mean_difference": -0.012, "mean_absolute_difference_as_percent_of_the_mean_size": 3.5, "mean_absolute_difference_in_changes_between_members_as_percent_of_their_mean_size": 13.0}, "ωB97M-V against r²SCAN+rVV10": {"on_each_member's_sign": {"agree": 5, "disagree": 0}, "on_each_pair's_order": {"agree": 9, "disagree": 0, "too_close_to_tell": 1}, "mean_difference": 0.104, "mean_absolute_difference_as_percent_of_the_mean_size": 9.0, "mean_absolute_difference_in_changes_between_members_as_percent_of_their_mean_size": 10.1}, "CCSD(T) on a cluster against r²SCAN+rVV10": {"on_each_member's_sign": {"agree": 5, "disagree": 0}, "on_each_pair's_order": {"agree": 9, "disagree": 0, "too_close_to_tell": 1}, "mean_difference": 0.246, "mean_absolute_difference_as_percent_of_the_mean_size": 21.3, "mean_absolute_difference_in_changes_between_members_as_percent_of_their_mean_size": 8.8}, "RPBE against r²SCAN+rVV10": {"on_each_member's_sign": {"agree": 5, "disagree": 0}, "on_each_pair's_order": {"agree": 9, "disagree": 1}, "mean_difference": 0.228, "mean_absolute_difference_as_percent_of_the_mean_size": 19.7, "mean_absolute_difference_in_changes_between_members_as_percent_of_their_mean_size": 43.3}}}, {"quantity": "the largest rise on the whole way from the reactants to the products, any desorption included, in eV", "methods_and_checks": ["Plane-wave PAW DFT on slabs in the DFT code, with no zero-point terms. A learned potential proposed the structures, r²SCAN+rVV10 converged them, and any other method is a single point on those. Where 17 saddles from the same search were set against experiments, mostly for small molecules on silicon and metals, r²SCAN+rVV10's energy from the gas was off by 0.38 eV on average (70% of their mean size), and too low in 16. Against seven measured activation energies of eliminations from silanes, halodisilanes and germanes in the gas, r²SCAN+rVV10 with zero-point terms was off by 0.18 eV on average (8%), and missed our mark on the changes between like reactions (0.28 eV off, or about 100% of their mean size). On those molecules ωB97M-V (7%) and CCSD(T) (5%) met our marks. The highest step of one atom's removal didn't predict the measured activation energies of eight whole etches of Si and SiO₂, and missed our mark. Three of those, all by halogens or their atoms, had a stage for which no path to a stable product was found, and the other five were off by 0.8 eV on average (about 80%). RPBE has no dispersion term, so can put a state that dispersion binds, as it does a large adsorbed molecule, far too high. The methods' agreement is therefore also counted without it. A value “on a cluster” is a hybrid's on the slab, corrected to the named method on a cluster that is cut from it, and so isn't independent of that hybrid's."], "members": [{"member": "4H-SiC(0001), with one OH on each top Si atom; site 1; (*C)₃Si(OH); bond to OH", "note": "Its own record lists a doubt.", "r²SCAN+rVV10": 1.9, "CCSD(T) on a cluster": 2.15, "HSE06-D3(BJ)": 2.0, "rev-vdW-DF2": 1.85, "RPBE": 2.31, "ωB97M-V": 2.03}, {"member": "Si(100)-(2×1), with one OH and one H on each dimer, and every OH on the same side of the row; site 1; (*Si)₂(*SiH)Si(OH); bond to OH", "note": "Only a later part of the step has a saddle."}, {"member": "Si₀.₅Ge₀.₅(100), with OH on each dimer's Si and H on its Ge, on alternate sides of the row; site 2; (*Ge)(*GeH)(*Si)Si(OH); bond to OH", "note": "Its own record lists a doubt. It includes the relay's own desorption.", "r²SCAN+rVV10": 1.03, "CCSD(T) on a cluster": 1.18, "HSE06-D3(BJ)": 1.09, "rev-vdW-DF2": 0.95, "RPBE": 1.08, "ωB97M-V": 1.03}, {"member": "amorphous SiO₂ with 4.1 OH per nm²; site 1; (*O)₃Si(OH); bond to OH", "note": "Its own record lists a doubt. It includes the relay's own desorption.", "r²SCAN+rVV10": 1.3, "CCSD(T) on a cluster": 1.38, "HSE06-D3(BJ)": 1.4, "rev-vdW-DF2": 1.28, "RPBE": 1.5, "ωB97M-V": 1.23}, {"member": "amorphous SiO₂ with 4.1 OH per nm²; site 3; (*O)₃Si(OH); bond to OH", "note": "Its own record lists a doubt. It includes the relay's own desorption.", "r²SCAN+rVV10": 1.41, "CCSD(T) on a cluster": 1.15, "HSE06-D3(BJ)": 1.29, "rev-vdW-DF2": 1.31, "RPBE": 0.84, "ωB97M-V": 1.2}, {"member": "α-cristobalite SiO₂(101) with 4.9 single silanols per nm²; site 1; (*O)₃Si(OH); bond to OH", "note": "It includes the relay's own desorption.", "r²SCAN+rVV10": 1.42, "CCSD(T) on a cluster": 1.2, "HSE06-D3(BJ)": 1.33, "rev-vdW-DF2": 1.32, "RPBE": 1.19, "ωB97M-V": 1.23}], "agreement": {"margin": 0.03, "all methods but CCSD(T) on a cluster and RPBE": {"on_each_member's_sign": {"agree": 5, "disagree": 0}, "on_each_pair's_order": {"agree": 7, "disagree": 2, "too_close_to_tell": 1}}, "all methods": {"on_each_member's_sign": {"agree": 5, "disagree": 0}, "on_each_pair's_order": {"agree": 5, "disagree": 3, "too_close_to_tell": 2}}, "HSE06-D3(BJ) against r²SCAN+rVV10": {"on_each_member's_sign": {"agree": 5, "disagree": 0}, "on_each_pair's_order": {"agree": 7, "disagree": 2, "too_close_to_tell": 1}, "mean_difference": 0.01, "mean_absolute_difference_as_percent_of_the_mean_size": 6.7, "mean_absolute_difference_in_changes_between_members_as_percent_of_their_mean_size": 33.9}, "rev-vdW-DF2 against r²SCAN+rVV10": {"on_each_member's_sign": {"agree": 5, "disagree": 0}, "on_each_pair's_order": {"agree": 8, "disagree": 0, "too_close_to_tell": 2}, "mean_difference": -0.07, "mean_absolute_difference_as_percent_of_the_mean_size": 5.0, "mean_absolute_difference_in_changes_between_members_as_percent_of_their_mean_size": 11.3}, "ωB97M-V against r²SCAN+rVV10": {"on_each_member's_sign": {"agree": 5, "disagree": 0}, "on_each_pair's_order": {"agree": 7, "disagree": 0, "too_close_to_tell": 3}, "mean_difference": -0.068, "mean_absolute_difference_as_percent_of_the_mean_size": 8.5, "mean_absolute_difference_in_changes_between_members_as_percent_of_their_mean_size": 46.8}, "CCSD(T) on a cluster against r²SCAN+rVV10": {"on_each_member's_sign": {"agree": 5, "disagree": 0}, "on_each_pair's_order": {"agree": 5, "disagree": 2, "too_close_to_tell": 3}, "mean_difference": 0.0, "mean_absolute_difference_as_percent_of_the_mean_size": 13.6, "mean_absolute_difference_in_changes_between_members_as_percent_of_their_mean_size": 74.7}, "RPBE against r²SCAN+rVV10": {"on_each_member's_sign": {"agree": 5, "disagree": 0}, "on_each_pair's_order": {"agree": 6, "disagree": 3, "too_close_to_tell": 1}, "mean_difference": -0.028, "mean_absolute_difference_as_percent_of_the_mean_size": 20.7, "mean_absolute_difference_in_changes_between_members_as_percent_of_their_mean_size": 128.5}}}, {"quantity": "the saddle's energy from the gas, in eV", "methods_and_checks": ["Plane-wave PAW DFT on slabs in the DFT code, with no zero-point terms. A learned potential proposed the structures, r²SCAN+rVV10 converged them, and any other method is a single point on those. Where 17 saddles from the same search were set against experiments, mostly for small molecules on silicon and metals, r²SCAN+rVV10's energy from the gas was off by 0.38 eV on average (70% of their mean size), and too low in 16. Against seven measured activation energies of eliminations from silanes, halodisilanes and germanes in the gas, r²SCAN+rVV10 with zero-point terms was off by 0.18 eV on average (8%), and missed our mark on the changes between like reactions (0.28 eV off, or about 100% of their mean size). On those molecules ωB97M-V (7%) and CCSD(T) (5%) met our marks. The highest step of one atom's removal didn't predict the measured activation energies of eight whole etches of Si and SiO₂, and missed our mark. Three of those, all by halogens or their atoms, had a stage for which no path to a stable product was found, and the other five were off by 0.8 eV on average (about 80%). RPBE has no dispersion term, so can put a state that dispersion binds, as it does a large adsorbed molecule, far too high. The methods' agreement is therefore also counted without it. A value “on a cluster” is a hybrid's on the slab, corrected to the named method on a cluster that is cut from it, and so isn't independent of that hybrid's."], "members": [{"member": "4H-SiC(0001), with one OH on each top Si atom; site 1; (*C)₃Si(OH); bond to OH", "note": "Its own record lists a doubt.", "r²SCAN+rVV10": 0.8, "CCSD(T) on a cluster": 1.22, "HSE06-D3(BJ)": 1.05, "rev-vdW-DF2": 0.9, "RPBE": 1.91, "ωB97M-V": 1.06}, {"member": "Si(100)-(2×1), with one OH and one H on each dimer, and every OH on the same side of the row; site 1; (*Si)₂(*SiH)Si(OH); bond to OH", "note": "Only a later part of the step has a saddle."}, {"member": "Si₀.₅Ge₀.₅(100), with OH on each dimer's Si and H on its Ge, on alternate sides of the row; site 2; (*Ge)(*GeH)(*Si)Si(OH); bond to OH", "note": "Its own record lists a doubt.", "r²SCAN+rVV10": -0.47, "CCSD(T) on a cluster": -0.1, "HSE06-D3(BJ)": -0.23, "rev-vdW-DF2": -0.39, "RPBE": 0.4, "ωB97M-V": -0.3}, {"member": "amorphous SiO₂ with 4.1 OH per nm²; site 1; (*O)₃Si(OH); bond to OH", "note": "Its own record lists a doubt.", "r²SCAN+rVV10": -0.31, "CCSD(T) on a cluster": 0.14, "HSE06-D3(BJ)": 0.04, "rev-vdW-DF2": -0.14, "RPBE": 0.69, "ωB97M-V": -0.04}, {"member": "amorphous SiO₂ with 4.1 OH per nm²; site 3; (*O)₃Si(OH); bond to OH", "note": "Its own record lists a doubt.", "r²SCAN+rVV10": -0.63, "CCSD(T) on a cluster": -0.18, "HSE06-D3(BJ)": -0.38, "rev-vdW-DF2": -0.5, "RPBE": 0.28, "ωB97M-V": -0.35}, {"member": "α-cristobalite SiO₂(101) with 4.9 single silanols per nm²; site 1; (*O)₃Si(OH); bond to OH", "r²SCAN+rVV10": -0.45, "CCSD(T) on a cluster": 0.0, "HSE06-D3(BJ)": -0.2, "rev-vdW-DF2": -0.32, "RPBE": 0.41, "ωB97M-V": -0.17}], "agreement": {"margin": 0.03, "all methods but CCSD(T) on a cluster and RPBE": {"on_each_member's_sign": {"agree": 4, "disagree": 1}, "on_each_pair's_order": {"agree": 9, "disagree": 0, "too_close_to_tell": 1}}, "all methods": {"on_each_member's_sign": {"agree": 1, "disagree": 4}, "on_each_pair's_order": {"agree": 9, "disagree": 0, "too_close_to_tell": 1}}, "HSE06-D3(BJ) against r²SCAN+rVV10": {"on_each_member's_sign": {"agree": 4, "disagree": 1}, "on_each_pair's_order": {"agree": 9, "disagree": 0, "too_close_to_tell": 1}, "mean_difference": 0.268, "mean_absolute_difference_as_percent_of_the_mean_size": 50.4, "mean_absolute_difference_in_changes_between_members_as_percent_of_their_mean_size": 7.3}, "rev-vdW-DF2 against r²SCAN+rVV10": {"on_each_member's_sign": {"agree": 5, "disagree": 0}, "on_each_pair's_order": {"agree": 9, "disagree": 0, "too_close_to_tell": 1}, "mean_difference": 0.122, "mean_absolute_difference_as_percent_of_the_mean_size": 22.9, "mean_absolute_difference_in_changes_between_members_as_percent_of_their_mean_size": 7.0}, "ωB97M-V against r²SCAN+rVV10": {"on_each_member's_sign": {"agree": 5, "disagree": 0}, "on_each_pair's_order": {"agree": 9, "disagree": 0, "too_close_to_tell": 1}, "mean_difference": 0.252, "mean_absolute_difference_as_percent_of_the_mean_size": 47.4, "mean_absolute_difference_in_changes_between_members_as_percent_of_their_mean_size": 7.9}, "CCSD(T) on a cluster against r²SCAN+rVV10": {"on_each_member's_sign": {"agree": 3, "disagree": 1, "too_close_to_tell": 1}, "on_each_pair's_order": {"agree": 9, "disagree": 0, "too_close_to_tell": 1}, "mean_difference": 0.428, "mean_absolute_difference_as_percent_of_the_mean_size": 80.5, "mean_absolute_difference_in_changes_between_members_as_percent_of_their_mean_size": 6.3}, "RPBE against r²SCAN+rVV10": {"on_each_member's_sign": {"agree": 1, "disagree": 4}, "on_each_pair's_order": {"agree": 9, "disagree": 0, "too_close_to_tell": 1}, "mean_difference": 0.95, "mean_absolute_difference_as_percent_of_the_mean_size": 178.6, "mean_absolute_difference_in_changes_between_members_as_percent_of_their_mean_size": 20.9}}}, {"quantity": "the adsorption energy, in eV", "methods_and_checks": ["Plane-wave PAW DFT on slabs in the DFT code, with no zero-point terms. A learned potential proposed the structures, r²SCAN+rVV10 converged them, and any other method is a single point on those. Where 17 saddles from the same search were set against experiments, mostly for small molecules on silicon and metals, r²SCAN+rVV10's energy from the gas was off by 0.38 eV on average (70% of their mean size), and too low in 16. Against seven measured activation energies of eliminations from silanes, halodisilanes and germanes in the gas, r²SCAN+rVV10 with zero-point terms was off by 0.18 eV on average (8%), and missed our mark on the changes between like reactions (0.28 eV off, or about 100% of their mean size). On those molecules ωB97M-V (7%) and CCSD(T) (5%) met our marks. The highest step of one atom's removal didn't predict the measured activation energies of eight whole etches of Si and SiO₂, and missed our mark. Three of those, all by halogens or their atoms, had a stage for which no path to a stable product was found, and the other five were off by 0.8 eV on average (about 80%). RPBE has no dispersion term, so can put a state that dispersion binds, as it does a large adsorbed molecule, far too high. The methods' agreement is therefore also counted without it. A value “on a cluster” is a hybrid's on the slab, corrected to the named method on a cluster that is cut from it, and so isn't independent of that hybrid's."], "members": [{"member": "4H-SiC(0001), with one OH on each top Si atom; site 1; (*C)₃Si(OH); bond to OH", "note": "Its own record lists a doubt.", "r²SCAN+rVV10": -1.1, "CCSD(T) on a cluster": -0.93, "HSE06-D3(BJ)": -0.95, "rev-vdW-DF2": -0.95, "RPBE": -0.4, "ωB97M-V": -0.97}, {"member": "Si(100)-(2×1), with one OH and one H on each dimer, and every OH on the same side of the row; site 1; (*Si)₂(*SiH)Si(OH); bond to OH", "note": "Its own record lists a doubt. Its path starts with one bond already parted, for which no saddle was located.", "r²SCAN+rVV10": -1.49, "CCSD(T) on a cluster": -1.28, "HSE06-D3(BJ)": -1.37, "rev-vdW-DF2": -1.41, "RPBE": -0.76, "ωB97M-V": -1.33}, {"member": "Si₀.₅Ge₀.₅(100), with OH on each dimer's Si and H on its Ge, on alternate sides of the row; site 2; (*Ge)(*GeH)(*Si)Si(OH); bond to OH", "note": "Its own record lists a doubt.", "r²SCAN+rVV10": -1.44, "CCSD(T) on a cluster": -1.29, "HSE06-D3(BJ)": -1.31, "rev-vdW-DF2": -1.34, "RPBE": -0.68, "ωB97M-V": -1.33}, {"member": "amorphous SiO₂ with 4.1 OH per nm²; site 1; (*O)₃Si(OH); bond to OH", "note": "Its own record lists a doubt.", "r²SCAN+rVV10": -1.47, "CCSD(T) on a cluster": -1.24, "HSE06-D3(BJ)": -1.36, "rev-vdW-DF2": -1.37, "RPBE": -0.82, "ωB97M-V": -1.27}, {"member": "amorphous SiO₂ with 4.1 OH per nm²; site 3; (*O)₃Si(OH); bond to OH", "note": "Its own record lists a doubt.", "r²SCAN+rVV10": -1.47, "CCSD(T) on a cluster": -1.32, "HSE06-D3(BJ)": -1.26, "rev-vdW-DF2": -1.27, "RPBE": -0.56, "ωB97M-V": -1.34}, {"member": "α-cristobalite SiO₂(101) with 4.9 single silanols per nm²; site 1; (*O)₃Si(OH); bond to OH", "r²SCAN+rVV10": -1.37, "CCSD(T) on a cluster": -1.17, "HSE06-D3(BJ)": -1.28, "rev-vdW-DF2": -1.24, "RPBE": -0.78, "ωB97M-V": -1.2}], "agreement": {"margin": 0.03, "all methods but CCSD(T) on a cluster and RPBE": {"on_each_member's_sign": {"agree": 6, "disagree": 0}, "on_each_pair's_order": {"agree": 7, "disagree": 2, "too_close_to_tell": 6}}, "all methods": {"on_each_member's_sign": {"agree": 6, "disagree": 0}, "on_each_pair's_order": {"agree": 6, "disagree": 6, "too_close_to_tell": 3}}, "HSE06-D3(BJ) against r²SCAN+rVV10": {"on_each_member's_sign": {"agree": 6, "disagree": 0}, "on_each_pair's_order": {"agree": 8, "disagree": 0, "too_close_to_tell": 7}, "mean_difference": 0.135, "mean_absolute_difference_as_percent_of_the_mean_size": 9.7, "mean_absolute_difference_in_changes_between_members_as_percent_of_their_mean_size": 32.0}, "rev-vdW-DF2 against r²SCAN+rVV10": {"on_each_member's_sign": {"agree": 6, "disagree": 0}, "on_each_pair's_order": {"agree": 9, "disagree": 0, "too_close_to_tell": 6}, "mean_difference": 0.127, "mean_absolute_difference_as_percent_of_the_mean_size": 9.1, "mean_absolute_difference_in_changes_between_members_as_percent_of_their_mean_size": 34.2}, "ωB97M-V against r²SCAN+rVV10": {"on_each_member's_sign": {"agree": 6, "disagree": 0}, "on_each_pair's_order": {"agree": 9, "disagree": 0, "too_close_to_tell": 6}, "mean_difference": 0.15, "mean_absolute_difference_as_percent_of_the_mean_size": 10.8, "mean_absolute_difference_in_changes_between_members_as_percent_of_their_mean_size": 26.3}, "CCSD(T) on a cluster against r²SCAN+rVV10": {"on_each_member's_sign": {"agree": 6, "disagree": 0}, "on_each_pair's_order": {"agree": 9, "disagree": 0, "too_close_to_tell": 6}, "mean_difference": 0.185, "mean_absolute_difference_as_percent_of_the_mean_size": 13.3, "mean_absolute_difference_in_changes_between_members_as_percent_of_their_mean_size": 26.8}, "RPBE against r²SCAN+rVV10": {"on_each_member's_sign": {"agree": 6, "disagree": 0}, "on_each_pair's_order": {"agree": 7, "disagree": 2, "too_close_to_tell": 6}, "mean_difference": 0.723, "mean_absolute_difference_as_percent_of_the_mean_size": 52.0, "mean_absolute_difference_in_changes_between_members_as_percent_of_their_mean_size": 86.0}}}, {"quantity": "the reaction energy, in eV", "methods_and_checks": ["Plane-wave PAW DFT on slabs in the DFT code, with no zero-point terms. A learned potential proposed the structures, r²SCAN+rVV10 converged them, and any other method is a single point on those. Where 17 saddles from the same search were set against experiments, mostly for small molecules on silicon and metals, r²SCAN+rVV10's energy from the gas was off by 0.38 eV on average (70% of their mean size), and too low in 16. Against seven measured activation energies of eliminations from silanes, halodisilanes and germanes in the gas, r²SCAN+rVV10 with zero-point terms was off by 0.18 eV on average (8%), and missed our mark on the changes between like reactions (0.28 eV off, or about 100% of their mean size). On those molecules ωB97M-V (7%) and CCSD(T) (5%) met our marks. The highest step of one atom's removal didn't predict the measured activation energies of eight whole etches of Si and SiO₂, and missed our mark. Three of those, all by halogens or their atoms, had a stage for which no path to a stable product was found, and the other five were off by 0.8 eV on average (about 80%). RPBE has no dispersion term, so can put a state that dispersion binds, as it does a large adsorbed molecule, far too high. The methods' agreement is therefore also counted without it. A value “on a cluster” is a hybrid's on the slab, corrected to the named method on a cluster that is cut from it, and so isn't independent of that hybrid's."], "members": [{"member": "4H-SiC(0001), with one OH on each top Si atom; site 1; (*C)₃Si(OH); bond to OH", "note": "Its own record lists a doubt.", "r²SCAN+rVV10": -0.18, "CCSD(T) on a cluster": -0.13, "HSE06-D3(BJ)": -0.11, "rev-vdW-DF2": -0.14, "RPBE": -0.3, "ωB97M-V": -0.14}, {"member": "Si(100)-(2×1), with one OH and one H on each dimer, and every OH on the same side of the row; site 1; (*Si)₂(*SiH)Si(OH); bond to OH", "note": "Its own record lists a doubt.", "r²SCAN+rVV10": -0.35, "CCSD(T) on a cluster": -0.31, "HSE06-D3(BJ)": -0.3, "rev-vdW-DF2": -0.33, "RPBE": -0.39, "ωB97M-V": -0.33}, {"member": "Si₀.₅Ge₀.₅(100), with OH on each dimer's Si and H on its Ge, on alternate sides of the row; site 2; (*Ge)(*GeH)(*Si)Si(OH); bond to OH", "note": "Its own record lists a doubt.", "r²SCAN+rVV10": -0.41, "CCSD(T) on a cluster": -0.38, "HSE06-D3(BJ)": -0.36, "rev-vdW-DF2": -0.39, "RPBE": -0.45, "ωB97M-V": -0.39}, {"member": "amorphous SiO₂ with 4.1 OH per nm²; site 1; (*O)₃Si(OH); bond to OH", "note": "Its own record lists a doubt. It's to the lowest product found. The path's own is -0.16 eV in r²SCAN+rVV10.", "r²SCAN+rVV10": -0.3, "CCSD(T) on a cluster": -0.31, "HSE06-D3(BJ)": -0.24, "rev-vdW-DF2": -0.25, "RPBE": -0.33, "ωB97M-V": -0.29}, {"member": "amorphous SiO₂ with 4.1 OH per nm²; site 3; (*O)₃Si(OH); bond to OH", "note": "Its own record lists a doubt. It's to the lowest product found. The path's own is -0.28 eV in r²SCAN+rVV10. ", "r²SCAN+rVV10": -0.34, "CCSD(T) on a cluster": -0.33, "HSE06-D3(BJ)": -0.29, "rev-vdW-DF2": -0.32, "RPBE": -0.45, "ωB97M-V": -0.32}, {"member": "α-cristobalite SiO₂(101) with 4.9 single silanols per nm²; site 1; (*O)₃Si(OH); bond to OH", "r²SCAN+rVV10": -0.34, "CCSD(T) on a cluster": -0.33, "HSE06-D3(BJ)": -0.32, "rev-vdW-DF2": -0.3, "RPBE": -0.43, "ωB97M-V": -0.31}], "agreement": {"margin": 0.03, "all methods but CCSD(T) on a cluster and RPBE": {"on_each_member's_sign": {"agree": 6, "disagree": 0}, "on_each_pair's_order": {"agree": 10, "disagree": 0, "too_close_to_tell": 5}}, "all methods": {"on_each_member's_sign": {"agree": 6, "disagree": 0}, "on_each_pair's_order": {"agree": 6, "disagree": 0, "too_close_to_tell": 9}}, "HSE06-D3(BJ) against r²SCAN+rVV10": {"on_each_member's_sign": {"agree": 6, "disagree": 0}, "on_each_pair's_order": {"agree": 12, "disagree": 0, "too_close_to_tell": 3}, "mean_difference": 0.05, "mean_absolute_difference_as_percent_of_the_mean_size": 15.6, "mean_absolute_difference_in_changes_between_members_as_percent_of_their_mean_size": 21.5}, "rev-vdW-DF2 against r²SCAN+rVV10": {"on_each_member's_sign": {"agree": 6, "disagree": 0}, "on_each_pair's_order": {"agree": 12, "disagree": 0, "too_close_to_tell": 3}, "mean_difference": 0.0317, "mean_absolute_difference_as_percent_of_the_mean_size": 9.9, "mean_absolute_difference_in_changes_between_members_as_percent_of_their_mean_size": 17.7}, "ωB97M-V against r²SCAN+rVV10": {"on_each_member's_sign": {"agree": 6, "disagree": 0}, "on_each_pair's_order": {"agree": 10, "disagree": 0, "too_close_to_tell": 5}, "mean_difference": 0.0233, "mean_absolute_difference_as_percent_of_the_mean_size": 7.3, "mean_absolute_difference_in_changes_between_members_as_percent_of_their_mean_size": 13.8}, "CCSD(T) on a cluster against r²SCAN+rVV10": {"on_each_member's_sign": {"agree": 6, "disagree": 0}, "on_each_pair's_order": {"agree": 9, "disagree": 0, "too_close_to_tell": 6}, "mean_difference": 0.0217, "mean_absolute_difference_as_percent_of_the_mean_size": 7.8, "mean_absolute_difference_in_changes_between_members_as_percent_of_their_mean_size": 31.5}, "RPBE against r²SCAN+rVV10": {"on_each_member's_sign": {"agree": 6, "disagree": 0}, "on_each_pair's_order": {"agree": 9, "disagree": 0, "too_close_to_tell": 6}, "mean_difference": -0.0717, "mean_absolute_difference_as_percent_of_the_mean_size": 22.4, "mean_absolute_difference_in_changes_between_members_as_percent_of_their_mean_size": 54.6}}}]}